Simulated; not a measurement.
{"formula": "Rb3Sc3HfSe8", "space_group": "R-3m", "property": "lattice thermal conductivity", "of": {"temperature_K": 300}, "method": {"name": "the phonons' Boltzmann equation with three-phonon, four-phonon and isotope scattering, and wave-like tunnelling between branches, on forces from r²SCAN+rVV10", "program": "The DFT code, phono3py 4.13 and FourPhonon 1.3, with our own scripts for the force constants", "known_error": "In our test of r²SCAN near 300 K on 44 crystals that are bonded in three dimensions, it lay typically 13% above single crystals' measured values and 50% above polycrystals', and one in ten was off by a factor of 2."}, "notes": ["The crystal is taken as perfectly ordered, and any mixing of its elements on one kind of site, as in a solid solution, would usually lower the conductivity, and greatly if their masses differ widely.", "The conductivity is a mean over directions, for the perfect lattice as it is at 0 K, whether or not that survives to this temperature.", "The force constants were fitted to the forces in 84 randomly displaced supercells, with Born charges found by perturbation theory with r²SCAN.", "The strongest bonds set the cubic forces' share, which says little of a loosely held atom.", "The carriers' medians are weighted by the heat that each mode carries, and that of the free path needn't be the product of the other two. These medians follow whichever modes still carry the heat, so more scattering can raise them.", "Branches are counted from the lowest at each wavevector.", "The phonons' mesh has 441 wavevectors, and a listed mode's share of the heat is that of all its equivalent wavevectors together. The modes nearest Γ also stand for the longer waves that the mesh misses, so their shares, and those of the lowest frequencies, depend on the mesh.", "Tunnelling between branches is in the conductivity, and is left out of the shares of the heat and of the medians.", "An element's sites are numbered in the order in which the structure lists them.", "Wavevectors q are in the reciprocal axes of the conventional cell.", "The values leave out spin–orbit coupling.", "The remaining notes are on the crystal's structure and ground state.", "The gap in r²SCAN+rVV10 is typically 20 to 30% too narrow, by our tests.", "With spin–orbit coupling a gap in r²SCAN+rVV10 is usually too narrow, so it needn't be nearer the real one than the gap without."], "values": {"conductivity_W_per_m_K": 1.9, "conductivity_by_axis_W_per_m_K": {"a": 2.1, "b": 2.1, "c": 1.3}, "isotopically_pure_conductivity_W_per_m_K": 1.9, "conductivity_in_100_nm_grains_W_per_m_K": 1.4, "conductivity_by_axis_within_one_100_nm_grain_W_per_m_K": {"a": 1.6, "b": 1.6, "c": 0.91}, "frequency_below_which_heat_is_carried_in_100_nm_grains_cm-1": {"50%": 49, "90%": 208}, "percent_of_heat_by_the_lowest_three_branches_in_100_nm_grains": 51, "lattice_thermal_diffusivity_mm2_per_s": 1.3, "isochoric_heat_capacity_MJ_per_m3_K": 1.4, "heat_carriers": {"median_free_path_nm": 23, "median_speed_km_per_s": 2.1, "median_lifetime_ps": 10, "percent_of_heat_capacity_that_carries_half_the_heat": 0.92}, "frequency_below_which_heat_is_carried_cm-1": {"50%": 35, "90%": 165}, "percent_of_heat_by_frequency_cm-1": {"0 to 25": 22, "25 to 50": 41, "50 to 75": 16, "75 to 100": 4, "100 to 125": 5, "125 to 150": 2, "150 to 175": 2, "175 to 200": 1, "200 to 225": 4, "over 225": 4}, "percent_of_heat_by_branch": {"1": 20, "2": 21, "3": 22, "4": 10, "5": 2, "6": 1, "7 to 45": 25}, "modes_that_carry_the_most_heat": [{"branch": 3, "at": "q = (1/7, 0, 0)", "equivalent_wavevectors": 6, "frequency_cm-1": 30, "speed_km_per_s": 4.1, "lifetime_ps": 30, "percent_of_heat": 7.9}, {"branch": 3, "at": "q = (1/7, 0, 1/3)", "equivalent_wavevectors": 6, "frequency_cm-1": 31, "speed_km_per_s": 3.6, "lifetime_ps": 30, "percent_of_heat": 4.9}, {"branch": 2, "at": "q = (1/7, 0, 0)", "equivalent_wavevectors": 6, "frequency_cm-1": 18, "speed_km_per_s": 2.5, "lifetime_ps": 48, "percent_of_heat": 4.8}, {"branch": 1, "at": "q = (0, 1/7, 1/3)", "equivalent_wavevectors": 6, "frequency_cm-1": 17, "speed_km_per_s": 2.1, "lifetime_ps": 77, "percent_of_heat": 4.3}, {"branch": 3, "at": "q = (0, 0, 1/3)", "equivalent_wavevectors": 2, "frequency_cm-1": 18, "speed_km_per_s": 3.8, "lifetime_ps": 71, "percent_of_heat": 3.3}, {"branch": 2, "at": "q = (0, 1/7, 1/3)", "equivalent_wavevectors": 6, "frequency_cm-1": 18, "speed_km_per_s": 2.1, "lifetime_ps": 47, "percent_of_heat": 2.7}, {"branch": 1, "at": "q = (1/7, 0, 2/3)", "equivalent_wavevectors": 6, "frequency_cm-1": 27, "speed_km_per_s": 2.3, "lifetime_ps": 42, "percent_of_heat": 2.1}, {"branch": 3, "at": "q = (0, 1/7, 1/3)", "equivalent_wavevectors": 6, "frequency_cm-1": 35, "speed_km_per_s": 3.9, "lifetime_ps": 10.0, "percent_of_heat": 1.9}], "heat_capacity_weighted_anharmonic_linewidth_percent_of_frequency": 1.9, "cubic_forces_at_classical_thermal_displacements_percent_of_harmonic": 19, "four_phonon_percent_of_heat_carrying_phonons_scattering": 6, "tunnelling_percent_of_conductivity": 9}, "structure": {"cell": {"a": 7.829, "c": 24.024}, "sites": [["Rb", "9d", 0.5, 0, 0.5], ["Sc", "9e", 0.5, 0, 0], ["Hf", "3a", 0, 0, 0], ["Se", "6c", 0, 0, 0.2711], ["Se", "18h", 0.1652, 0.8348, 0.0623]], "relaxed_in": "r²SCAN+rVV10", "starting_structure": "a calculated one from the Alexandria database"}, "ground_state": {"method": "r²SCAN+rVV10", "program": "dft", "energy_above_hull_meV_per_atom": 2, "magnetic_order": "none"}, "notes_on_the_results": {"notes": ["The conductivity would be 6% higher without four-phonon scattering, and unchanged in the relaxation-time approximation.", "Our own correction for the longest sound waves, which phono3py's mesh samples poorly, gives 13% of the conductivity.", "The grains' walls are taken to scatter every phonon. The conductivity in grains includes 0.17 W/(m K) of tunnelling, which was calculated again with the walls' scattering added to the modes' widths. The values by axis within one grain include tunnelling.", "Tunnelling isn't calculated again for the mean values without four-phonon scattering and with one isotope of each element, but is held at 0.17 W/(m K).", "By the fitted force constants, the lowest optical mode at Γ is 43 cm⁻¹, moving the atoms mostly perpendicular to c, with 91% of its kinetic energy on Rb; and the lowest mode of the waves that double the cell, at q = (0, 0, 3/2), is 32 cm⁻¹, moving the atoms mostly perpendicular to c, with 59% of its kinetic energy on Se (48% on Se2 and 11% on Se1), 28% on Hf and 13% on Sc. Under 40 cm⁻¹ the fit can be off by tens of cm⁻¹, and can hide a weak instability. A mode can be low because its atoms are heavy, so these shares needn't show which atom is held most loosely.", "A separate calculation of its harmonic spectrum, by frozen waves, found no imaginary mode at its own wavevectors."]}, "run_times": {"this_property": ["Drawing of randomly displaced supercells: 2 s on 4 vCPUs (AMD EPYC).", "r²SCAN+rVV10 single point, 88 runs: from 9 s (45 atoms, 6 k-points) to 92 s (75 atoms, 2×2×2 k-mesh) on 16 vCPUs, summing to 56 min.", "r²SCAN DFPT permittivity and Born charges with their ground state (15 atoms, 4×4×4 k-mesh, further k-points of its own for the field's response): 2.2 min on 16 vCPUs (Intel Xeon).", "phono3py and FourPhonon, phonon Boltzmann transport with three-phonon scattering and randomly sampled four-phonon processes, after a fit of force constants to given forces (15 atoms, 441 three-phonon q-points): 2.6 min on 16 vCPUs (AMD EPYC).", "Together these used 16 vCPU-hours."]}}